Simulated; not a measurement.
{"formula": "RhPt3", "space_group": "I4/mmm", "property": "Bader charges", "method": {"name": "r²SCAN, with Bader's analysis of the density", "program": "our DFT code", "known_error": "In our tests on over 100 crystals, our DFT code's and VASP's mean charges of an element differed by 0.01 e in the median, and by about 0.3 e at most, in perchlorates, where our DFT code's match a calculation with all the electrons."}, "notes": ["A Bader charge is not an oxidation state: in a salt it's usually smaller, and in an alloy it also counts how the atoms share the space.", "Our own script averages the atoms' charges, and gives any maximum of the density on a bond between two like atoms of a non-metal or metalloid to those atoms.", "Electrons between the atoms, as in an electride, count as an atom's unless the density has a maximum there.", "The values leave out spin–orbit coupling.", "The remaining notes are on the crystal's structure and ground state.", "The magnetic orders were compared without spin–orbit coupling, which is strong on Rh, and can change which is lowest.", "r²SCAN can give a metal moments that are too large, or that the real one lacks, and can choose the wrong order."], "values": {"mean_charges_e": {"Rh": 0.3, "Pt": -0.1}, "mean_basin_volumes_Å3": {"Rh": 13.4, "Pt": 15.5}}, "structure": {"cell": {"a": 3.906, "c": 7.855}, "sites": [["Rh", "2a", 0, 0, 0], ["Pt", "2b", 0, 0, 0.5], ["Pt", "4d", 0, 0.5, 0.25]], "relaxed_in": "r²SCAN", "starting_structure": "a calculated one from the Materials Project"}, "ground_state": {"method": "r²SCAN", "program": "our DFT code", "energy_above_hull_meV_per_atom": 0, "magnetic_order": "ferromagnetic"}, "run_times": {"this_property": ["Our DFT code, r²SCAN single point with Bader charges (4 atoms, 3,456 k-points, spin-polarised): 61 s on 4 vCPUs (AMD EPYC)."]}}